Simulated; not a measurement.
{"formula": "Cr3Ga", "space_group": "Pm-3n", "property": "relaxed structure and ground state", "method": {"name": "HSEsol", "program": "dft", "in_general": "The crystal is relaxed with density functional theory in a plane-wave PAW code, using HSEsol, a hybrid of PBEsol with a quarter of exact exchange at short range, with spin. DFT starts from a learned potential's guess (PET-MAD or PET-OMat) where that lies near the starting structure, and from the starting structure too where the guess goes far. A few collinear magnetic orders are tried wherever a moment survives, and the relaxation keeps the starting symmetry unless such an order lowers it. All this is at 0 K, for perfectly ordered crystals, without zero-point energy, spin–orbit coupling, a Hubbard U or long-range dispersion forces. Here r²SCAN relaxes each crystal first and searches its magnetic orders. HSEsol then relaxes it again on a coarser k-mesh, and its energy is corrected to the usual mesh by the change that r²SCAN shows between the two. In HSE06, where we tested it, that leaves an error of about 2 meV per atom in an insulator, and up to 20 in a metal. Where both functionals give a crystal no moments and a gap of over 0.15 eV, and r²SCAN shows that the coarser mesh displaces its structure, that is corrected in the same way.", "caveats": ["In a magnetic alloy or element, HSEsol has several states of the d orbitals, and one of lower symmetry may lie below this one. In our tests in HSE06 one did in four of eight such metals, by 0.04 to 0.21 eV per atom.", "HSEsol keeps HSE06's screening length, which HSE06's authors chose partly by its agreement with 13 solids' measured band gaps."]}, "notes": ["In a magnetic alloy or element, HSEsol has several states of the d orbitals, and one of lower symmetry may lie below this one. In our tests in HSE06 one did in four of eight such metals, by 0.04 to 0.21 eV per atom.", "HSEsol began from r²SCAN's result, and ran on a coarser k-mesh. Its energy is corrected to the usual mesh by the change that r²SCAN shows between the two, which in a metal leaves it uncertain by 5 to 20 meV per atom."], "caution": "Some of these results are doubtful; see the notes after them.", "values": {"volume_Å3_per_atom": 14.83, "density_g_per_cm3": 6.32, "formation_energy_eV_per_atom": -0.066, "band_gap_eV": 0.0, "magnetic_order": "antiferromagnetic", "net_spin_moment_μB_per_formula_unit": 0.0, "largest_atomic_spin_moment_μB": 3.35}, "structure": {"cell": {"a": 4.914}, "sites": [["Cr", "6c", 0.25, 0, 0.5], ["Ga", "2a", 0, 0, 0]], "relaxed_in": "HSEsol", "starting_structure": "a measured one from the Crystallography Open Database", "before_relaxation": {"space_group": "Pm-3n", "cell": {"a": 4.652}, "sites": [["Cr", "6c", 0.25, 0, 0.5], ["Ga", "2a", 0, 0, 0]]}}, "measured": ["Measured at an unlisted temperature: a = 4.652 Å (Girgis, Journal of the Less-Common Metals 65, 1, 1979; COD 1524415). The relaxed volume is 17.9% larger."], "notes_on_the_results": {"notes": ["Relaxed Cr₃Ga: space group Pm-3n, 8 atoms in the primitive cell, 14.83 Å³ per atom, 6.32 g/cm³", "Neighbours: Cr has 10 Cr (2 at 2.46 and 8 at 3.01 Å) and 4 Ga at 2.75 Å. Ga has 12 Cr at 2.75 Å [icosahedron].", "Formation energy: −0.066 eV per atom, from antiferromagnetic bcc Cr (space group Im-3m) and α-Ga (space group Cmce).", "Magnetism: antiferromagnetic, with no net moment. Spins are opposed in all of the Cr–Cr pairs at 2.46 Å and in half at 3.01 Å. The spins form alternating (111) layers, 1.4 Å apart. The moments within atomic spheres, whose radii are about 0.4 of each atom's shortest bond and so grow with it, are Cr ±3.35 μB. This order is the lowest that a search in r²SCAN found from 23 collinear starts. In r²SCAN itself, the best order with opposed spins lies 204 meV per Cr below parallel spins.", "This order shifts atoms by up to 0.07 Å, which is averaged out in the structure above.", "r²SCAN had relaxed the crystal to 14.34 Å³ per atom.", "Band gap (HSEsol): none, so it is a metal."]}, "run_times": {"this_calculation": ["r²SCAN single point, 26 runs: from 3 s (8 atoms, 432 k-points, light settings) to 61 s (8 atoms, 686 k-points, spin-polarised) on 4 vCPUs, summing to 7.8 min.", "r²SCAN single point, 9 runs (16 atoms, spin-polarised): from 7 s (5×5×5 k-mesh, light settings) to 18 s (384 k-points) on 16 vCPUs, summing to 94 s.", "r²SCAN relaxation (8 atoms, 500 k-points, 5 steps): 5 s on 4 vCPUs (AMD EPYC).", "r²SCAN relaxation, 6 runs (spin-polarised): from 12 s (8 atoms, 500 k-points, 2 steps) to 32 s (16 atoms, 6×6×6 k-mesh, 9 steps) on 16 vCPUs, summing to 2.2 min.", "HSEsol single point, 2 runs (8 atoms, 128 k-points, spin-polarised): 94 s to 2.0 min each on 16 vCPUs (Intel Xeon).", "HSEsol relaxation (8 atoms, 128 k-points, spin-polarised, 4 steps): 5.6 min on 16 vCPUs (AMD EPYC).", "Together these used 4.0 vCPU-hours."]}}